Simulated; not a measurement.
{"formula": "K2CeYTe4", "space_group": "P2/m", "property": "relaxed structure and formation energy", "method": {"name": "r²SCAN+rVV10", "program": "dft"}, "notes": ["A learned potential took the relaxation's first steps, and DFT finished it. No distortion of lower symmetry was looked for, except any that an order of spins or orbitals brings, so the crystal may be unstable against one.", "The values with spin–orbit coupling rest on a further run, with no atom moved and the spins started along c. All the others leave it out.", "The hull is built from a list of measured and predicted phases of these elements, in the same method. Most of those were relaxed by a learned potential and then loosely by DFT, which in a few left the potential's cell as it was.", "In our tests the cohesive energies of 22 transition metals missed by 0.4 eV per atom on average, and a compound carries its elements' errors in proportion.", "A label such as K1 counts that element's sites, in the structure's order.", "The formation energy is relative to bcc K, fcc Ce, hcp Y (ferromagnetic in r²SCAN+rVV10, unlike the real metal; the moments lower that metal by about 40 meV per Y atom) and trigonal Te.", "Our list of phases has no other structure of this formula, so none was compared.", "r²SCAN leaves the 4f electron of trivalent Ce at the Fermi level, which can make an insulator a metal. A partly filled 4f shell has several states in r²SCAN, and a calculation can end in one that is up to 0.1 eV per atom above the lowest.", "Its gap is called direct or indirect in the zone of the magnetic cell, which is twice as large as the crystal's primitive cell and folds its bands.", "r²SCAN+rVV10 can choose the wrong magnetic order, or give one to a crystal that really has none.", "The moment on Ce is the spin alone, without the orbital moment, which opposes the spin and is usually larger."], "caution": "Some of these results are doubtful; see the notes after them.", "structure": {"cell": {"a": 7.893, "b": 4.553, "c": 8.507, "beta": 107.97}, "sites": [["K", "1a", 0, 0, 0], ["K", "1e", 0.5, 0.5, 0], ["Ce", "1f", 0, 0.5, 0.5], ["Y", "1g", 0.5, 0, 0.5], ["Te", "2m", 0.2472, 0, 0.717], ["Te", "2n", 0.27, 0.5, 0.2868]], "relaxed_in": "r²SCAN+rVV10", "before_relaxation": {"source": "a calculated one from the Alexandria database", "space_group": "P2/m", "cell": {"a": 7.937, "b": 4.583, "c": 8.644, "beta": 107.78}, "sites": [["K", "1a", 0, 0, 0], ["K", "1e", 0.5, 0.5, 0], ["Ce", "1f", 0, 0.5, 0.5], ["Y", "1g", 0.5, 0, 0.5], ["Te", "2m", 0.2449, 0, 0.7129], ["Te", "2n", 0.2707, 0.5, 0.2903]]}}, "values": {"formation_energy_eV_per_atom": -1.662, "energy_above_hull_meV_per_atom": 4, "cohesive_energy_eV_per_atom": 4.23, "band_gap_eV": 1.03, "gap_is_direct": true, "least_direct_gap_eV": 1.03, "density_g_per_cm3": 4.67, "volume_Å3_per_atom": 36.35, "magnetic_order": "antiferromagnetic", "kind_of_order_is_decided_in_this_method": false, "net_moment_μB_per_formula_unit": 0.0, "formation_energy_with_spin_orbit_eV_per_atom": -1.654, "band_gap_with_spin_orbit_eV": 0.97, "dimensions_of_bonding": 3, "is_polar": false, "nearest_neighbours_Å": {"Y–Te": 3.11, "Ce–Te": 3.19, "K–Te": 3.46}, "neighbours": {"K1": "6 Te (4 at 3.53 and 2 at 3.54 Å) [KTe₆ octahedron, angles 80 to 100°]", "K2": "6 Te at 3.46 Å [KTe₆ octahedron, angles 80 to 100°]", "Ce": "6 Te (4 at 3.19 and 2 at 3.20 Å) [CeTe₆ octahedron, angles 86 to 94°]", "Y": "6 Te (2 at 3.11 and 4 at 3.12 Å) [YTe₆ octahedron, angles 86 to 94°]", "Te1": "1 Y at 3.11 Å, 2 Ce at 3.19 Å and 3 K (2 at 3.46 and 1 at 3.54 Å)", "Te2": "2 Y at 3.12 Å, 1 Ce at 3.20 Å and 3 K (1 at 3.46 and 2 at 3.53 Å)"}, "lowest_mixture_of_other_formulas": [{"formula": "KCeTe2", "space_group": "R-3m", "share_of_atoms": 0.5, "formation_energy_eV_per_atom": -1.666, "structure_is_by_analogy": true}, {"formula": "KYTe2", "space_group": "R-3m", "share_of_atoms": 0.5, "formation_energy_eV_per_atom": -1.666, "structure_is_from": "the Materials Project"}], "energy_above_that_mixture_meV_per_atom": 4}, "notes_on_the_results": {"notes": ["Through its 6 Te, Ce shares edges with 2 Ce and 4 Y. Through its 6 Te, Y shares edges with 4 Ce and 2 Y. That count leaves out K.", "The magnetic order is undecided, since the lowest states are too close to rank with confidence.", "Beside the open 4f shell of trivalent Ce, the gap in r²SCAN+rVV10 usually opens at the 4f levels, and one of this size was typically a third of HSE06's in our tests."], "on_the_method": {"known_error": "On compounds with a large volume per atom in our tests, it missed measured formation enthalpies by 0.06 eV per atom and volumes by 1.7% on average. Its competing phases and elements may have used any of our builds. Put on one zero, their energies agreed within 0.13 meV per atom in nine of ten, but about one magnetic run in fifty ended in another state."}}, "run_times": {"relaxation_and_ground_state": ["The learned potential PET-MAD, first guess at the structure, which DFT may not use (8 atoms): 15 s on 4 vCPUs (AMD EPYC).", "r²SCAN+rVV10 single point, 6 runs (8 atoms, spin-polarised): from 48 s to 2.3 min (both of those: 48 k-points, light settings) on 4 vCPUs (Intel Xeon), summing to 8.2 min.", "r²SCAN+rVV10 single point, 9 runs (spin-polarised): from 23 s (16 atoms, 24 k-points, light settings) to 8.7 min (16 atoms, 72 k-points) on 16 vCPUs, summing to 14 min.", "r²SCAN+rVV10 relaxation, 6 runs (spin-polarised): from 1.8 min (8 atoms, 140 k-points, 2 steps) to 18 min (16 atoms, 36 k-points, 6 steps) on 16 vCPUs (Intel Xeon), summing to 36 min.", "r²SCAN+rVV10 relaxation (16 atoms, 72 k-points, spin-polarised, 2 steps): 13 min on 32 vCPUs (Intel Xeon).", "r²SCAN+rVV10 single point (8 atoms, 48 k-points, light settings): 16 s on 4 vCPUs (Intel Xeon).", "r²SCAN+rVV10 single point with band energies, 3 runs (16 atoms, spin-polarised): from 1.7 min (16 k-points, bands at 10 k-points) to 3.5 min (72 k-points, bands at 51 k-points) on 16 vCPUs (Intel Xeon), summing to 8.4 min.", "r²SCAN+rVV10+SOC single point with band energies (16 atoms, 16 k-points, bands at 10 k-points): 7.2 min on 16 vCPUs (Intel Xeon).", "Together these used 25 vCPU-hours."]}}